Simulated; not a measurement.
{"formula": "Ni3Pt3Ga2", "space_group": "Pmmm", "property": "electric field gradients and quadrupole couplings", "method": {"name": "r²SCAN", "program": "our DFT code", "known_error": "These runs use our DFT code's usual PAW data, as the ground state did."}, "notes": ["The gradients are for atoms at rest. Vzz is the tensor's principal value of largest size. A coupling is the size of eQVzz/h, for the isotope's tabulated quadrupole moment Q (Stone, IAEA, INDC(NDS)-0833, 2021). A site's number counts its element's sites in the structure's order.", "Spin–orbit coupling is left out, which can move the gradients at and beside Pt. In our tests it moved some heavy elements' by next to nothing, and Bi's in Bi₂Se₃ by over half.", "The gradients are those of the magnetic state, whose order, uneven filling of the orbitals or slight distortion can give a site a gradient or an asymmetry that the structure's symmetry forbids. Where it makes a site's atoms differ, the largest is given. An NQR line leaves out the hyperfine field of that order, which would split it.", "The remaining notes are on the crystal's structure and ground state.", "r²SCAN can give a metal moments that are too large, or that the real one lacks, and can choose the wrong order."], "caution": "Some of these results are doubtful; see the notes after them.", "values": {"sites": {"Ni1": {"Vzz_1e21_V_per_m2": 1.0, "asymmetry": 0.21, "isotope": "61Ni", "quadrupole_coupling_size_MHz": 3.93, "highest_NQR_line_MHz": 1.98}, "Ni2": {"Vzz_1e21_V_per_m2": 0.63, "asymmetry": 0.74, "isotope": "61Ni", "quadrupole_coupling_size_MHz": 2.46, "highest_NQR_line_MHz": 1.34}, "Pt1": {"Vzz_1e21_V_per_m2": -17.4, "asymmetry": 0.73, "Vzz_axis": "along a"}, "Pt2": {"Vzz_1e21_V_per_m2": -16.7, "asymmetry": 0.24, "Vzz_axis": "along b"}, "Pt3": {"Vzz_1e21_V_per_m2": -19.9, "asymmetry": 0.76, "Vzz_axis": "along b"}, "Ga": {"Vzz_1e21_V_per_m2": 1.3, "asymmetry": 0.14, "isotope": "69Ga", "quadrupole_coupling_size_MHz": 5.36, "highest_NQR_line_MHz": 2.69}}}, "structure": {"cell": {"a": 3.807, "b": 3.834, "c": 7.218}, "sites": [["Ni", "1a", 0, 0, 0], ["Ni", "2s", 0.5, 0, 0.2433], ["Pt", "1c", 0, 0, 0.5], ["Pt", "1f", 0.5, 0.5, 0], ["Pt", "1h", 0.5, 0.5, 0.5], ["Ga", "2r", 0, 0.5, 0.2438]], "relaxed_in": "r²SCAN", "starting_structure": "a calculated one from the Alexandria database"}, "ground_state": {"method": "r²SCAN", "program": "our DFT code", "energy_above_hull_meV_per_atom": 14, "magnetic_order": "ferromagnetic", "kind_of_order_is_decided_in_this_method": false}, "notes_on_the_results": {"notes": ["By Löwdin's projections in our DFT code, Pt1's d orbitals hold 8.99 electrons, and dxy + dx²−y² − (dxz + dyz)/2 − dz² is 0.00, with z along the axis of Vzz; Pt2's d orbitals hold 9.02 electrons, and dxy + dx²−y² − (dxz + dyz)/2 − dz² is −0.03, with z along the axis of Vzz; Pt3's d orbitals hold 8.99 electrons, and dxy + dx²−y² − (dxz + dyz)/2 − dz² is 0.00, with z along the axis of Vzz. These counts move charge from anions to cations, so they compare only between sites with like neighbours, and to about 0.03 electron. A positive imbalance makes Vzz more positive, but uneven p orbitals, which aren't counted, often outweigh it.", "The gradient at Pt1, Pt2 and Pt3 is what is left of large parts that cancel.", "The gradient at Ni1 and Ni2 is less sure than the known error says. In our repeats of gradients over 0.3 × 10²¹ V/m² that passed our other checks, our DFT code's and VASP's sizes differed by over a quarter at 17 of 48 sites of Ni, against 4% of the sites of most other elements.", "At Ni1, Ni2 and Ga, a coarser mesh of k-points may change the gradient by up to a quarter, or by 0.04 × 10²¹ V/m² where it is small.", "We haven't compared a gradient at Pt1, Pt2 and Pt3 with measurement, so the known error doesn't cover it.", "The remaining notes are on the crystal's structure and ground state.", "The magnetic order is undecided, since the lowest states are too close to rank with confidence."]}, "run_times": {"this_property": ["Our DFT code, r²SCAN single point with electric field gradients (8 atoms, 3,600 k-points, spin-polarised): 50 s on 16 vCPUs (Intel Xeon).", "Our DFT code, r²SCAN single point with electric field gradients on a coarser k-mesh as a check (8 atoms, 1,728 k-points, spin-polarised): 48 s on 16 vCPUs (Intel Xeon).", "Our DFT code, r²SCAN single point (8 atoms, 924 k-points, spin-polarised): 45 s on 16 vCPUs (AMD EPYC).", "Together these used 38 vCPU-minutes."]}}